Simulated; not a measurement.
{"property": "capture of carriers at a defect's level", "host": "zinc-blende GaAs", "formula": "GaAs", "space_group": "F-43m", "defect": "Cu on a site of Ga next to S on a site of As", "symbol": "Cu_Ga–S_As", "level": "(0/-1)", "series": ["Capture at the levels of Cu_Ga–S_As in zinc-blende GaAs", "Capture at the (0/-1) level of Cu_Ga in zinc-blende GaAs, alone and with a neighbouring defect", "Capture at the (0/-1) level of S_As in zinc-blende GaAs, alone and with a neighbouring defect"], "method": "Every value is calculated by DFT, and not measured, in our plane-wave PAW DFT code. Each is under its method's name: the screened hybrid HSE06; DD-r²SCAN, which is r²SCAN with a share of 1/ε∞ = 0.086 of unscreened exact exchange; the middle-range hybrid HISS; or plain r²SCAN, whose gap is too narrow. The cell has 216 sites, on r²SCAN's lattice, with one mean-value k-point and smooth cutoffs centred on 360 eV (HSE06 and HISS) and 450 eV (DD-r²SCAN and r²SCAN). The defect's runs and the band edges take large frozen cores for As. Each charge's start came from a search of many sites, shapes and spins in r²SCAN and HSE06, on an earlier build. HSE06 relaxed those starts. To find two states that a downhill path joins, one charge's structure is then given the other charge and relaxed. Each method relaxed both states at those spins, and followed each along the line through the minima, with closed shells kept unpolarised. Lower electronic states were searched for at both minima's structures, and not at the other points. The points take a looser SCF tolerance than the default, which moved a test's energy by under 0.2 meV. Where the carrier leaves its orbital on the defect, the difference of the two curves is extended as a straight line. Levels have Kumagai and Oba's correction (Phys. Rev. B 89, 195205), and count from that method's own band edges. The ions beyond the cell are added, as a second vibration that a point charge displaces, to the relaxation energies, Huang–Rhys factors, light, barriers and cross-sections. Cross-sections follow Alkauskas, Yan and Van de Walle (Phys. Rev. B 90, 075202), on each method's anharmonic curves. All take HSE06's electron–phonon coupling with the bands within 26 meV of the edge, uncorrected for the cell's charge, and a point charge's Sommerfeld factor at HSE06's harmonic mean mass. That analysis is by our own code. There is no spin–orbit coupling, dispersion term, vibrational entropy or narrowing of the gap by vibrations.", "lab_check": {"result": "This kind missed most of the marks that were set before it was compared with measurements. Only its levels passed. The figures are HSE06's, mostly for Si, Ge and GaN, and no gate oxide or silicon nitride was checked.", "levels": "Passed in HSE06 and DD-r²SCAN, and missed in the other two. 55 of 57 were found, and missed by 0.13 eV on average (10% of the gap), and by up to 0.67. DD-r²SCAN's missed by 0.13, HISS's by 0.18 and r²SCAN's by 0.28. Differences within a host missed by 0.14 eV, which is 90% of their mean size, though those over 0.2 eV had the right sign in 93% of pairs. The only three in oxides (Ga₂O₃ and ZnO) were all about 0.4 eV too shallow (34 to 71% of their depth). HSE06's gaps of GaN and AlN are 8% too narrow, and the other hybrids' 5 to 16% too wide. Oxides' gaps may be further off.", "relaxation_energies": "Missed. 20 were too large by 0.17 eV on average (53% of the measured mean), as an offset and not a factor, and the other hybrids' were larger still. In GaN about 0.07 eV of that comes from how the measured ones are defined. Changes within a host were good to 28%, and those over 0.1 eV had the right sign in 96% of pairs. Ten phonon energies were 37% too low, largely as they leave out the ions beyond the cell.", "light": "Missed. All 16 energies were too low, by 0.45 eV on average (17%; DD-r²SCAN's missed by 12% and HISS's by 11%) and by up to 1.3 in ZnO, though changes over 0.2 eV within a host all had the right sign. Ten widths in GaN were within 11% on average, but their order was unreliable.", "cross_sections": "Missed badly. 30 of 44 got a value. The 16 that release under three times their relaxation energy were off by a median factor of 10, and by up to 10⁵. The other 14 were off by a median factor of about 6,000, and by up to 10¹⁰ or more, nearly all too low, as were all 7 at attractive centres.", "barriers": "Missed. The cross-sections' own had a value for only 11, which missed by 0.02 eV on average, or as much as their size. Of the 16 classical barriers on the curves, 8 were under 0.1 eV, and the rest were 0.12 to 2.3 eV. So a high barrier or a small cross-section here doesn't show that the real capture is slow."}, "known_error": "A random sample, of 69 levels of 25 defects, was repeated in HSE06 in a cell about twice as large, at one k-point. In gaps over 2 eV the levels moved by 0.3% of the gap on average, the relaxation energies by 1.5% of their mean and the barriers by 5% of theirs. In narrower gaps those were 1.3%, 7% and 27%, the last mostly in a few cases. Cross-sections typically moved under twofold, but at worst by over 10⁵ (in Ge). By the later, fuller set of those repeats, about one in nine distances between the minima, and one in seven Huang–Rhys factors, moved by 10% or more. Searching 26 crossings in all coordinates changed their barriers by about 20% of their mean, and lowered 5 by over 0.1 eV. In a small cell, VASP's HSE06 repeated 172 sums of the two relaxation energies to 0.3% of their mean in the wider gaps, and to 0.5% in the narrower. In one more it ended in another electronic state, and was 55% higher. A barrier that rests on an extended curve is rough. Searching 61 defects again, with three times the random moves, found a lower state at 7 of their 183 stable charges (4%).", "definitions": "Q is the mass-weighted distance along the straight line from the higher charge's minimum (x = 0) to the lower's (x = 1). A charge's relaxation energy is its energy at the other's structure above its own minimum. Its phonon energy is from the cell's curvature along Q about that minimum, and its Huang–Rhys factor counts the phonons in its relaxation. A barrier on the curves is the least classical energy at which the two states meet, with the carrier at its band's edge. Tunnelling or a crossing off the line can make a real activation energy far lower, and a repulsive centre's field adds to it. Marcus's is (released − λ)²/4λ, for the mean relaxation energy λ, where the two are within twofold. A capture is inverted if it releases more than the final charge's relaxation energy. Light's energies are vertical ones, between the level and that band's edge. They're given where they lie in the gap and both charges keep the carrier on the defect, and don't show that it glows. A width is at half height, for a Gaussian. It takes one vibration along the line for all those in the cell, and so is narrower than they would give wherever soft and stiff ones both take part. A cross-section is for direct capture by many phonons alone, into one final structure, and is the coefficient over √(3kT/m), with the density-of-states mass. It leaves out capture through excited or hydrogen-like states, other vibrations, Auger capture and light, so a real one can be far larger. The carrier is taken to be in its band, though many oxides trap holes by themselves. A host's atom between the sites, with an empty site beside it, has sometimes just swung aside by about 1 Å, with its bonds whole. A small v is a vacancy.", "notes_with_values_in_HSE06_unless_they_name_another_method": ["Some of these results are doubtful; see the notes after them."], "band_gap_eV": {"HSE06": 1.35, "DD-r²SCAN": 1.35, "HISS": 1.72, "r²SCAN": 0.96}, "level_above_valence_band_eV": {"HSE06": 0.26, "DD-r²SCAN": 0.32, "HISS": 0.32, "r²SCAN": 0.2}, "distance_between_the_minima_u½Å": {"HSE06": 2.01, "DD-r²SCAN": 1.79, "HISS": 2.11, "r²SCAN": 1.51}, "longest_move_of_an_atom_Å": {"HSE06": 0.07, "DD-r²SCAN": 0.06, "HISS": 0.08, "r²SCAN": 0.05}, "part_of_each_relaxation_energy_from_ions_beyond_the_cell_eV": 0.01, "states": [{"charge": 0, "net_spin_μB": 1, "structure_in_HSE06": "One Cu lies on a 4-fold site of Ga, with 3 As at 2.39 to 2.40 Å and 1 S at 2.40 Å. One S lies on a 4-fold site of As, with 1 Cu at 2.40 Å and 3 Ga at 2.41 to 2.42 Å. Those two atoms are 2.40 Å apart.", "relaxation_energy_eV": {"HSE06": 0.09, "DD-r²SCAN": 0.08, "HISS": 0.12, "r²SCAN": 0.06}, "phonon_energy_meV": {"HSE06": 13, "DD-r²SCAN": 13, "HISS": 14, "r²SCAN": 13}, "Huang_Rhys_factor": {"HSE06": 6.3, "DD-r²SCAN": 5.3, "HISS": 7.6, "r²SCAN": 3.9}}, {"charge": -1, "net_spin_μB": 0, "structure_in_HSE06": "One Cu lies on a 4-fold site of Ga, with 1 S at 2.37 Å and 3 As at 2.39 Å. One S lies on a 4-fold site of As, with 1 Cu at 2.37 Å and 3 Ga at 2.41 Å. Those two atoms are 2.37 Å apart.", "relaxation_energy_eV": {"HSE06": 0.11, "DD-r²SCAN": 0.1, "HISS": 0.13, "r²SCAN": 0.07}, "phonon_energy_meV": {"HSE06": 14, "DD-r²SCAN": 14, "HISS": 15, "r²SCAN": 14}, "Huang_Rhys_factor": {"HSE06": 7.2, "DD-r²SCAN": 6.0, "HISS": 8.2, "r²SCAN": 4.3}}], "electron_capture": {"reaction": "Cu_Ga–S_As(0) + e⁻ → Cu_Ga–S_As(-1)", "centre": "neutral", "energy_released_eV": {"HSE06": 1.09, "DD-r²SCAN": 1.02, "HISS": 1.4, "r²SCAN": 0.75}, "barrier_on_the_curves_eV": {"HSE06": 1.73, "DD-r²SCAN": 1.67, "HISS": "over 2.5", "r²SCAN": 1.09}, "Marcus's_barrier_eV": {"HSE06": 2.48, "DD-r²SCAN": 2.49, "HISS": "over 2.5", "r²SCAN": 1.83}, "emitted_light_eV": {"HSE06": 0.99, "DD-r²SCAN": 0.93, "HISS": 1.27, "r²SCAN": 0.68}, "its_width_at_0_K_eV": {"HSE06": 0.1, "DD-r²SCAN": 0.1, "HISS": 0.11, "r²SCAN": 0.09}, "absorbed_light_that_frees_the_carrier_eV": {"HSE06": 1.19, "DD-r²SCAN": 1.1, "HISS": 1.52, "r²SCAN": 0.81}, "doubts_on_the_cross_section": "In HSE06 the capture releases over three times its relaxation energy, where one vibration gives far too little, and other routes usually take over. The coupling along the line is very weak, as it is where symmetry forbids it, so other vibrations, or a band just past the edge, may carry the capture.", "direct_multiphonon_cross_section_at_300_K_cm²": {"HSE06": "under 1e-24", "DD-r²SCAN": "under 1e-24", "HISS": "under 1e-24", "r²SCAN": "under 1e-24"}, "in_HSE06": {"coupling_eV_per_u½Å": 0.0001, "coupling_taken_at": "Cu_Ga–S_As(-1)", "Sommerfeld_factor_at_300_K": 1.0}}, "hole_capture": {"reaction": "Cu_Ga–S_As(-1) + h⁺ → Cu_Ga–S_As(0)", "centre": "attractive", "energy_released_eV": {"HSE06": 0.26, "DD-r²SCAN": 0.32, "HISS": 0.32, "r²SCAN": 0.2}, "barrier_rests_on_an_extended_curve_in": "HSE06, DD-r²SCAN, HISS and r²SCAN", "barrier_on_the_curves_eV": {"HSE06": 0.09, "DD-r²SCAN": 0.22, "HISS": 0.1, "r²SCAN": 0.1}, "Marcus's_barrier_eV": {"HSE06": 0.06, "DD-r²SCAN": 0.16, "HISS": 0.08, "r²SCAN": 0.07}, "emitted_light_eV": {"HSE06": 0.17, "DD-r²SCAN": 0.24, "HISS": 0.2, "r²SCAN": 0.14}, "its_width_at_0_K_eV": {"HSE06": 0.09, "DD-r²SCAN": 0.08, "HISS": 0.1, "r²SCAN": 0.08}, "absorbed_light_that_frees_the_carrier_eV": {"HSE06": 0.36, "DD-r²SCAN": 0.42, "HISS": 0.45, "r²SCAN": 0.27}, "direct_multiphonon_cross_section_at_300_K_cm²": {"HSE06": 2.8e-14, "DD-r²SCAN": 9.5e-16, "HISS": 1.8e-14, "r²SCAN": 2e-14}, "its_range_among_the_hybrids_in_decades": 1.5, "in_HSE06": {"coupling_eV_per_u½Å": 0.024, "coupling_taken_at": "Cu_Ga–S_As(0)", "Sommerfeld_factor_at_300_K": 4.5, "coefficient_at_300_K_cm³_per_s": 4.2e-07, "cross_section_cm²": {"150 K": 1.2e-14, "450 K": 4.1e-14}, "its_activation_energy_near_300_K_eV": 0.03}}, "agreement_between_methods": {"the_level_lies": {"in the gap's lower half": "HSE06, DD-r²SCAN, HISS and r²SCAN"}, "the_lower_barrier_on_the_curves_is": {"the hole's": "HSE06, DD-r²SCAN, HISS and r²SCAN"}, "the_electron's_capture_is": {"inverted": "HSE06, DD-r²SCAN, HISS and r²SCAN"}, "the_hole's_capture_is": {"inverted": "HSE06, DD-r²SCAN, HISS and r²SCAN"}, "range_of_λ_among_the_hybrids_as_percent_of_its_mean": 34}, "atoms_in_HSE06": {"orbital_that_takes_the_carrier": "By Löwdin's projections at x = 0.5 and one k-point, which can make like atoms differ, it has 17% on As3 (mostly p), 16% on As2 (mostly p) and 15% on Cu1 (mostly d), and 19% on the half of the atoms that is furthest from the defect.", "bonds_and_near_distances_that_change_most_Å_from_0_to_-1": ["Ga4–As2 2.463 → 2.413", "Ga5–As3 2.463 → 2.414", "Cu1–S1 2.399 → 2.365", "Ga5–As5 2.479 → 2.458", "As5–Ga7 2.465 → 2.444", "As4–Ga6 2.464 → 2.444"], "columns": "atom | place at x = 0, in Å from the defect's middle | move to x = 1, in Å | moments at x = 0 and 1, in μB | Bader charges likewise", "nearest_atoms": ["Cu1 | -0.70 0.69 0.69 | 0.03 -0.02 -0.01 | 0.21 0.00 | 0.31 0.26", "S1 | 0.70 -0.69 -0.69 | 0.00 0.00 0.00 | 0.01 0.00 | -0.96 -0.96", "As1 | -2.11 2.12 -0.60 | 0.01 -0.02 0.01 | 0.02 0.00 | -0.74 -0.72", "As2 | -2.08 -0.58 2.17 | -0.02 -0.02 -0.07 | 0.15 0.00 | -0.68 -0.72", "As3 | 0.58 2.09 2.17 | 0.02 0.02 -0.07 | 0.16 0.00 | -0.67 -0.72", "Ga1 | 2.07 -2.07 0.74 | -0.01 0.01 0.00 | 0.00 0.00 | 0.92 0.92", "Ga2 | 2.07 0.73 -2.08 | -0.01 0.00 0.02 | 0.00 0.00 | 0.92 0.92", "Ga3 | -0.73 -2.07 -2.08 | 0.00 0.01 0.02 | 0.00 0.00 | 0.92 0.92", "Ga4 | -3.54 -2.00 0.79 | -0.03 -0.03 0.05 | 0.03 0.00 | 0.80 0.80", "Ga5 | 2.00 3.55 0.79 | 0.03 0.03 0.05 | 0.03 0.00 | 0.80 0.80", "As4 | -4.99 -3.46 2.18 | -0.04 -0.03 0.01 | 0.04 0.00 | -0.80 -0.82", "As5 | 3.46 4.99 2.18 | 0.04 0.03 0.01 | 0.04 0.00 | -0.80 -0.82", "Ga6 | -6.41 -4.89 0.77 | -0.02 -0.02 0.01 | 0.01 0.00 | 0.81 0.81", "Ga7 | 4.89 6.41 0.77 | 0.02 0.02 0.01 | 0.01 0.00 | 0.81 0.81"]}, "curves_in_HSE06": {"columns": "x | Q in u½Å | the cell's energy in eV above its own minimum, of Cu_Ga–S_As(0) | of Cu_Ga–S_As(-1). Brackets mark a point that the curve leaves out, as one charge's electrons are changing their state there or before it, and a dash one that wasn't obtained.", "points": ["-5.65 | -11.38 | 2.582 | 3.821", "-4.10 | -8.27 | 1.390 | 2.319", "-2.68 | -5.41 | 0.600 | 1.235", "-1.33 | -2.68 | 0.146 | 0.501", "0.00 | 0.00 | 0.000 | 0.093", "0.25 | 0.50 | 0.005 | 0.053", "0.50 | 1.01 | 0.020 | 0.023", "0.75 | 1.51 | 0.044 | 0.006", "1.00 | 2.01 | 0.076 | 0.000", "2.22 | 4.48 | (0.341) | 0.140", "3.54 | 7.13 | (0.825) | 0.597", "4.90 | 9.87 | – | 1.392", "6.36 | 12.82 | – | 2.587"]}, "host_crystal": {"primitive_cell_Å": ["2.8340 -2.8341 0.0000", "-2.8340 0.0000 -2.8340", "2.8340 2.8341 0.0000"], "supercell_matrix": [[3, 6, 3], [3, 0, 3], [3, 0, -3]], "nearest_image_Å": 17, "means_over_directions_in_r²SCAN": {"optical_permittivity": 11.67, "static_permittivity": 13.6, "mean_longitudinal_optical_phonon_meV": 36}, "masses_of_one_band_and_valley_in_HSE06": {"electron": {"density_of_states": 0.061, "harmonic_mean": 0.061}, "hole": {"density_of_states": 0.58, "harmonic_mean": 0.13}}}, "notes_on_the_results": {"notes_with_values_in_HSE06_unless_they_name_another_method": ["In r²SCAN part of the carrier's orbital lies far from the defect's middle, so its values may depend on the cell's size.", "In this host bonds that should be equal can come out slightly unequal. "]}, "run_times": ["HSE06 relaxation and search for lower electronic states in our DFT code, 3 runs (216 atoms): 37 to 45 s each on one H100.", "HSE06 in our DFT code: both charges' relaxations, the points of both curves, and the searches for lower electronic states (216 atoms): 333 s on one H100.", "HSE06 relaxation of the perfect supercell, and band edges in the primitive cell, in our DFT code (216 atoms): 17 s on one H200.", "HSE06 electron–phonon couplings with the band edges in our DFT code (216 atoms): 321 s on one H100.", "DD-r²SCAN in our DFT code: both charges' relaxations, the points of both curves, and the searches for lower electronic states (216 atoms): 443 s on one H100.", "DD-r²SCAN relaxation of the perfect supercell, and band edges in the primitive cell, in our DFT code (216 atoms): 23 s on one H100.", "HISS in our DFT code: both charges' relaxations, the points of both curves, and the searches for lower electronic states (216 atoms): 460 s on one H100.", "HISS relaxation of the perfect supercell, and band edges in the primitive cell, in our DFT code (216 atoms): 28 s on one H200.", "r²SCAN in our DFT code: both charges' relaxations, the points of both curves, and the searches for lower electronic states (216 atoms): 3,771 s on 32 vCPUs (Intel Xeon Platinum 8488C).", "r²SCAN relaxation of the perfect supercell, and band edges in the primitive cell, in our DFT code (216 atoms): 41 s on 32 vCPUs (AMD EPYC)."]}